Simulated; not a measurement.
{"formula": "ZrGeO4", "space_group": "I4_1/a", "property": "the elastic constants, and the bulk, shear and Young's moduli", "method": {"name": "small strains, starting from the crystal as relaxed in PBEsol", "program": "our DFT code", "run_in": "PBEsol", "as_run": ["Our DFT code strained the relaxed crystal, in PBEsol."], "in_general": "The cell is strained slightly along each independent direction, its atoms are relaxed, and the elastic constants are read from the stresses, in the ground state's own method and magnetic order. The moduli are Hill's means for a dense polycrystal at 0 K. They say how a perfect crystal gives at first, and nothing of when it yields or breaks. Our DFT code, VASP or ABINIT gives the forces and stresses, and our own scripts fit the constants to them. Outside our DFT code they also relax the atoms, and they correct VASP's stress for its cutoff."}, "notes": ["Our DFT code strained the relaxed crystal, in PBEsol."], "structure": {"origin_choice": 2, "cell": {"a": 4.867, "c": 10.537}, "sites": [["Zr", "4a", 0, 0.25, 0.125], ["Ge", "4b", 0, 0.25, 0.625], ["O", "16f", 0.1743, 0.0171, 0.2922]], "relaxed_in": "PBEsol", "starting_structure": "a measured one from the Crystallography Open Database"}, "values": {"bulk_modulus_in_GPa": 223, "shear_modulus_in_GPa": 90, "Young's_modulus_in_GPa": 239}, "notes_on_the_results": {"notes": ["Elastic constants in GPa (atoms relaxed under strains of about 1%, x along a and y in the plane of a and b): C₁₁ = 406, C₁₂ = 175, C₁₃ = 136, C₃₃ = 320, C₄₄ = 73.3, C₆₆ = 91.6, C₁₆ = 25.9.", "A polycrystal, by Hill's mean: bulk modulus 223 GPa, shear modulus 90.4 GPa, Young's modulus 239 GPa, Poisson's ratio 0.32."]}, "run_times": {"this_calculation": ["Our DFT code, PBEsol relaxation in a fixed cell for the elastic constants, 3 runs (12 atoms, 144 k-points): from 11 s (1 step) to 28 s (4 steps) on 4 vCPUs (Intel Xeon), summing to 65 s.", "Our DFT code, PBEsol relaxation in a fixed cell for the elastic constants, 2 runs (12 atoms, 144 k-points, 5 steps): 18 to 27 s each on 16 vCPUs (Intel Xeon).", "Together these used 16 vCPU-minutes."]}}